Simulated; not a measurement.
{"fragment": "Ti(CH3NCH2)(N(CH3)2)Cl2", "formula": "TiC4H11N2Cl2", "face": "C54-TiSi₂(111)", "about": "Part of a network of reactions for the thermal atomic layer deposition of TiSi2 on itself. The slab was cut from the crystal at rev-vdW-DF2's lattice (a = 4.805, b = 8.267, c = 8.541 Å), and is 6.9 Å thick, with its lowest 42% of atoms held and Si outermost. In rev-vdW-DF2 it had the lowest surface energy of 26 endings of 9 low-index faces that aren't polar, each in its smallest cell, at chemical potentials midway between those of the film's equilibria with its two neighbouring solids. In rev-vdW-DF2's tests of this slab with Cl, CO and an adatom, a finer k-mesh than the energies' moved an energy of adsorption by up to 0.01 eV (1.1%), a wider cell (where the site was the same) by 0.006 eV (0.5%), and more held layers by 0.04 eV (3.5%), where the percentages are of those energies' mean size. The film is taken to be this form of the crystal, though it may grow in another, or be amorphous.", "method": "Plane-wave PAW DFT. rev-vdW-DF2 made the structures and vibrations, from starts that learned potentials proposed, and r²SCAN+rVV10, optB88-vdW and RPBE are single points on those structures. optB88-vdW is close kin to rev-vdW-DF2, so their agreement shows little, and RPBE has no dispersion, so it binds large fragments too weakly. A star marks what is adsorbed. Each fragment is alone in its cell on a clean face, where a film that grows is crowded and rough. Energies are electronic, with no zero-point energy unless they say so. The slab is Ti24Si48, with its lowest 30 atoms held, in a cell of 1.36 nm² by 25 Å, with a dipole correction. Its k-mesh is 2×2 shifted for structures and 3×3 for energies, which are extrapolated from a Gaussian smearing of 0.2 eV. Each energy had a search for lower electronic states. rev-vdW-DF2's also tested for a magnet, and the other methods have spin only where it found one. Free molecules and solids were relaxed in rev-vdW-DF2 too, in cells and meshes of their own, and each method has one cutoff for them and the slab. Atoms count as bonded within 1.22 times the sum of their covalent radii plus 0.1 Å, and hollows of different stacking aren't told apart. Wavenumbers are with the slab held still, so by the reduced mass the stretch of a bond to one of its atoms is too low, by up to about half where that atom is much the lighter.", "search": "The learned potential PET-MAD relaxed 112 starts, which were made by docking it at random sites. It then tried 96 changes to the lowest. Another learned potential relaxed 144 more starts. DFT relaxed 5 of the proposed structures.", "known_errors": ["Against 9 binding energies of H, O and small molecules on Ru, Rh and Ir, derived from measurements, the mean absolute error was 0.33 eV (29% of the mean size) in rev-vdW-DF2, 0.49 (43%) in r²SCAN+rVV10, 0.33 (29%) in optB88-vdW and 0.29 (25%) in RPBE. In rev-vdW-DF2, all of them were too strong. RPBE's error is mostly that of NH₃ and two alkanes, which it binds too weakly or not at all. In rev-vdW-DF2, 7 differences between them of over 0.2 eV (0.61 on average) were 25% off, and 100% had the right sign. So rev-vdW-DF2 missed our pass mark (0.2 eV and 25%, with differences under 50% off and 85% right in sign). Trends between faces are barely tested. No measured case had a halogen, a precursor or a large ligand, or was on Mo or a compound.", "In all 26 whole reactions that were checked against tabulated enthalpies (of metal halides, carbonyls and RuO₄), all four methods put the way from the gaseous precursor to the film too far uphill, by a mean 1.6 to 1.9 eV a molecule (47% to 57% of the mean size). Their spread doesn't show this error, and how it's shared among the steps is unknown.", "A random 75 early fragments were searched again, about three times as hard and from another seed. In rev-vdW-DF2 that found a state over 0.1 eV lower (3% of a mean formation energy) in 6 of them, by at most 0.8 eV. The larger ones among them had had about 50 to 65 starts on PET-MAD, where later ones have 112."], "first_starts_that_became_something_else_on_PET-MAD": {"Ti(CH3NCH2)(N(CH3)2)Cl* + Cl*": 8}, "formation_energy_eV": {"reaction": "Ti(solid) + 4 CH4(g) + 2 NH3(g) + 2 HCl(g) → Ti(CH3NCH2)(N(CH3)2)Cl2* + 6.5 H2(g)", "rev-vdW-DF2": -0.97, "r²SCAN+rVV10": -0.68, "optB88-vdW": -1.25, "RPBE": 2.21, "range": "3.46 eV, 271% of their mean size (0.57 eV without RPBE)", "signs": "differ, but only by RPBE's"}, "in_rev-vdW-DF2": {"bonded": "Ti to 3 Si and 2 Ti; C to 1 Si and 1 Ti; N to 1 Si (×2); Cl to 1 Ti", "bonds_to_the_slab_Å": {"Ti1–Si(s)": [2.57, 2.87, 2.99], "Ti1–Ti(s)": [3.06, 3.4], "C2–Si(s)": [1.94], "C2–Ti(s)": [2.58], "N5–Si(s)": [1.9], "N14–Si(s)": [1.82], "Cl20–Ti(s)": [2.62]}, "own_bonds_Å": {"Ti1–N5": 2.22, "C2–N5": 1.48, "N5–C6": 1.48, "Ti1–N14": 2.39, "C10–N14": 1.48, "N14–C15": 1.48, "Ti1–Cl19": 2.28, "Ti1–Cl20": 2.36}, "bader_charge_e": -1.7, "bader_charges_e": {"Ti1": 1.56, "C2": -0.41, "N5": -1.33, "C6": 0.29, "C10": 0.31, "N14": -1.38, "C15": 0.31, "Cl19": -0.61, "Cl20": -0.63}, "work_function_eV": {"clean": 4.68, "with_it": 4.28}, "d_band_centre_of_the_bonded_atoms_when_clean_eV": 1.1, "largest_move_of_a_slab_atom_Å": 0.55, "poses_and_their_eV_above_it_on_the_structures_mesh": [["Ti to 3 Si and 2 Ti; C to 1 Si and 1 Ti; N to 1 Si (×2); Cl to 1 Ti", 0.0], ["Ti to 2 Si and 1 Ti; C to 1 Si; N to 1 Ti; N to 1 Si; Cl to 1 Ti", 0.35], ["Ti to 3 Si and 1 Ti; C to 1 Si and 1 Ti; N to 1 Si (×2); Cl to 1 Ti", 0.4], ["Ti to 2 Si and 1 Ti; C to 1 Si; N to 1 Si (×2)", 0.4]], "structure_Å": "Ti1 0.00 0.00 1.41; C2 -1.24 2.81 1.33; H3 -1.79 2.75 2.29; H4 -1.15 3.93 1.15; N5 0.11 2.22 1.45; C6 0.84 2.89 2.54; H7 1.88 2.53 2.59; H8 0.35 2.68 3.50; H9 0.85 3.98 2.37; C10 1.67 -2.69 2.75; H11 2.59 -2.39 2.22; H12 1.67 -3.79 2.84; H13 1.68 -2.25 3.76; N14 0.47 -2.27 2.00; C15 -0.70 -2.97 2.57; H16 -1.62 -2.70 2.04; H17 -0.56 -4.07 2.49; H18 -0.81 -2.70 3.63; Cl19 -1.55 0.07 3.07; Cl20 2.33 0.11 1.77; Ti(s) -0.79 0.72 -1.82; Ti(s) 2.10 -0.14 -0.82; Si(s) -1.60 -1.54 -0.60; Si(s) 0.83 2.15 -0.30; Si(s) 0.62 -2.18 0.19; Ti(s) -0.95 3.83 -1.03; Si(s) -2.27 1.78 0.05"}, "run_times": ["a search for a fragment's poses with the learned potential PET-MAD (92 atoms): 729 s on 16 vCPUs (AMD EPYC).", "relaxations with a learned potential, and not DFT (92 atoms): 35 s on one shared H100.", "rev-vdW-DF2 relaxation of a slab, 6 runs (72 to 92 atoms): 25 to 301 s each on 16 vCPUs (AMD EPYC).", "rev-vdW-DF2 single point on a slab, with a search for lower electronic states, 3 runs (72 to 92 atoms): 14 to 339 s each on 16 vCPUs (AMD EPYC).", "r²SCAN+rVV10 single point on a slab, with a search for lower electronic states, 2 runs (72 to 92 atoms): 85 to 184 s each on 16 vCPUs (AMD EPYC).", "optB88-vdW single point on a slab, with a search for lower electronic states, 2 runs (72 to 92 atoms): 27 to 69 s each on 16 vCPUs (AMD EPYC).", "RPBE single point on a slab, with a search for lower electronic states, 2 runs (72 to 92 atoms): 19 to 34 s each on 16 vCPUs (AMD EPYC).", "rev-vdW-DF2 force constants of an adsorbate by finite differences in the DFT code, 4 runs (92 atoms): 464 to 693 s each on 16 vCPUs (AMD EPYC)."]}